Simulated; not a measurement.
{"film": "Ru", "face": "Ru(0001)", "precursor": "[RuCl2(CO)3]2", "co_reactants": ["(CH3)2NNH2"], "about": "A calculated cycle of thermal atomic layer deposition (ALD), in growth on one face of the film itself, so it says nothing of nucleation on another material. Its values are calculated, and use a measurement only where they say so. The precursor and the process may never have been tried, and volatility wasn't calculated. * marks an adsorbed species, (g) a gas and (s) a solid. Formulas show which atoms are joined, and no multiple bonds.", "caveat": "In rev-vdW-DF2's tests of this slab with Cl, CO and an adatom, a finer k-mesh than the energies' moved an energy of adsorption by up to 0.01 eV (0.5%), a wider cell (where the site was the same) by 0.01 eV (0.6%), and more held layers by 0.07 eV (3.3%), where the percentages are of those energies' mean size.", "series": ["Thermal ALD on Ru(0001) with (CH3)2NNH2, in which the metal's precursor changes", "Thermal ALD on Ru(0001) from [RuCl2(CO)3]2, in which the co-reactant changes", "Thermal ALD from [RuCl2(CO)3]2 and (CH3)2NNH2, in which the film or its face changes"], "conditions": "[RuCl2(CO)3]2 at 10 Pa for 2 s, then (CH3)2NNH2 at 100 Pa for 10 s, each followed by 5 s in vacuum. Single RuCl2(CO)3 units are in equilibrium with larger molecules, which are taken to land as such units with no barrier.", "method": {"slab": "The slab was cut from the crystal at rev-vdW-DF2's lattice (a = 2.711, c = 4.276 Å), and is 6.4 Å thick, with its lowest 50% of atoms held.", "dft": "Plane-wave PAW DFT in our DFT code. Each adsorbed fragment and each step was calculated alone on a slab about 11 to 14 Å wide. Learned potentials proposed poses and paths, and rev-vdW-DF2 gave the structures and the adsorbates' harmonic vibrations. r²SCAN+rVV10, optB88-vdW and RPBE are single points on those. optB88-vdW is close kin to rev-vdW-DF2, so their agreement shows little. RPBE has no dispersion, and can leave a molecule unbound on those structures, which acts as a false barrier to its landing, so its kinetics means little for bulky precursors.", "network": "The steps were listed by rule: the loss of each ligand, the scissions of small fragments, chosen transfers of H and of ligands, and the ways to volatile products. A step outside that list may be faster. A metal complex or silane that any of our cycles doses is taken only in the pose in which it lands, even where a step makes it on the face. Some have a form that is lower by 0.2 to about 2 eV, so such a step can be far too slow. A larger ligand breaks down only by the one or two routes that a rough search with the learned potential PET-MAD found easiest, and takes H in one order. That choice matters: for one Ru precursor, adding other cycles' carbon fragments cut the growth 7 to 600 times, and the precursor's own deposition thousands of times.", "rates": "Harmonic transition-state theory, on the adsorbates' own modes less a saddle's lowest, with those under 50 cm⁻¹ raised to that, and ideal gases with their full entropy. There's no tunnelling, and equivalent paths count once. Diffusion and a molecule's landing in its adsorbed state are assumed to have no barrier. An atom joins or leaves a solid, with no barrier, as a bare adatom. On a flat face a lone one usually lies well above the solid, so the last ligand may leave more easily at a real step or island. A metal atom can also do so with one of the face's O, as at a kink, and in a further run with one halogen. Either can give etching, which may or may not be real. Where DFT's layers of a compound film's own elements, or of Al or Zn, gather into islands, atoms also pass straight between those and the solids, which can speed etching as well as growth, though a step's values are a lone adatom's. Other atoms first have to leave theirs.", "simulation": "Our own mean-field rate equations, with 15 sites a nm² and nothing fitted to measurements, ran from the clean face for up to 100 cycles. Residues can go on building up for thousands, so even a growth that isn't marked as still changing may later fall, or stop. By-products never return, one with a metal, Si or B but no C or H leaves no faster than its vapour pressure in that functional allows (where it isn't also a reactant, and the calculated solids and 100 Pa of O2 can make it up; RPBE's is often many powers of ten above the others', and can give false etching), and the face keeps its structure. In a cycle, residues stay on top and block the face, and a solid that their chemical potentials favour is only noted. The precursor was also run by itself, on the steps that all its cycles on this face share, and once more with its metal's carbides, nitrides, oxides and phosphides free to grow and one atomic layer of the film within reach. Any carbon of its own can also become graphite, with no barrier, in a third such run, and in no other. In those three its own O, and its N except on a nitride, are crowded as its other fragments are. No other solid has a surface of its own, so the model can miss the growth of an oxide that ends a real window. The cycles ended sooner only where they repeated exactly, or were very slow to integrate. Any others are marked as still changing if their deposit varied by over 5% plus 0.005 atoms a nm² in the last 30, unless they swing. A swing's mean can depend on the time steps. Bare foreign adatoms that are under 1e-20 a site name no solid, unless the face also holds islands of them, or bare carbon chains. A gas whose solids weren't calculated is assumed to have another halide's vapour pressure: RuCl3 takes RuI3's. In rev-vdW-DF2 at 300 °C, 37 pairs of one metal's like chlorides, bromides and iodides, of which at least one was under 100 Pa, differed by a mean 0.8 powers of ten (6% of the free energy of vaporisation), and Mo's and Rh's fluorides by up to 4.", "crowding": "A fragment's binding weakens as in DFT's layers of it, or of one with the same two or more atoms other than H, and steeply beyond the densest, which a small cell can make too sharp for a large ligand. Any other, and NH3, is raised by the layer's spreading pressure times its van der Waals footprint, and if it's volatile by at most its binding. Any attraction in DFT's layers is left out, unless single atoms gather into islands. A gas with a calculated vapour pressure counts as volatile above 1e-4 Pa, a sharp switch that can itself start or stop the growth. Only this cycle's own layers lend their curves, so another cycle on this face may crowd the same fragment differently. A molecule that may lie on top of the layer takes almost no room, so one that evaporates slowly can pile up past a layer. A metal complex's saddle is raised as its reactants are, and any other by the mean of its two sides. There are no hydrogen bonds between unlike species, so NH3 and H2O are hindered too much. In 5678 of our rev-vdW-DF2 calculations of a fragment or a saddle in a layer of another, made after this rule was chosen, the mean rise was 0.52 eV, and 0.80 eV by this rule, whose mean error was 0.50 eV (77% of the rises' mean size). 40% of those layers were of O, CO, Cl or F, and 75% on pure metals. A full layer can jam, since a step's products need their whole size in it, which can give a false lack of growth. Growth can be very sensitive to those sizes: making one residue 7% smaller cut one cycle's a hundredfold, and giving fragments that differ only in H their own sizes, in place of one, moved some onsets by over 200 K, in several functionals alike. The model also assumes that H crowds only H, that bare metal atoms crowd only each other, that a co-reactant's own O, N, halogen, Si, B, Al or Zn species crowd only each other (but for O beside a halide or oxide precursor), and that all the rest crowd each other. In DFT's layers those groups do crowd each other. The assumption stands in for a real layer's defects and for reactions on top of it, so the groups' amounts can add up to more than a real face holds. One further run has a single group. Where a layer was calculated in two cells, and its lone fragment binds more strongly in the wider one than in the narrower, that gain is left out, as is any smaller repulsion."}, "checks_against_measurements": ["This model missed our pass mark against published processes (70% of each outcome right, and temperatures within 50 K, better than guessing their median and 75% in order). So did an earlier version, whose cases guided its changes. It ran at its own doses, on flat faces, and is fitted to no case, but wasn't built blind to any. Growth counted, self-limited or not, at any temperature that the paper tried, unless one foreign solid stayed favoured. The figures are rev-vdW-DF2's. Its new cases are too few for a pass. Of 6 processes that grew the metal, it grew it in 3, but all of those are just old cases with one more dose. In 6 that grew an oxide or a nitride, it grew no metal, but nothing else either. For 7 precursors, its temperatures of decomposition were a mean 219 K from the published ones (42% of the absolute temperature; +162 K with its sign), or 120 K (23%; +40 K) if their carbon can become graphite, against 85 K for guessing their median. Many of the published ones are only upper bounds, and one is disputed. On the old cases, which are no test of the changes, it grew the metal in 19 of the 24 that did (RPBE in 4, and rev-vdW-DF2 in 2 if every adsorbate crowds every other), and wrongly in 3 of the 11 that didn't. It was off by 78 K (16%; +58 K) in 18 lowest reported temperatures of growth, against 47 K for guessing, and by 267 K (50%; +255 K) in 8 of decomposition, or 126 K (24%; +37 K) with graphite, against 86 K. Temperatures outside 50 to 650 °C count as those ends, and without graphite 9 of the 15 precursors didn't decompose below 650 °C. Most of the processes that grew the metal burn the ligands of Ru, Rh or Ir, and none confirms the model's growth from a chloride, or of a silicide or an aluminide.", "Against the tabulated enthalpies of 26 whole reactions of 12 precursors (halides, carbonyls and RuO₄), for each molecule of precursor, the mean absolute error was 1.57 eV (47% of the mean size) in rev-vdW-DF2, 1.59 (47%) in r²SCAN+rVV10, 1.94 (57%) in optB88-vdW and 1.76 (52%) in RPBE. Every one was too far uphill in every method, so the methods' spread doesn't show this error. VASP repeated three of them in all but RPBE, and was a further 0.05 to 0.36 eV uphill (2% to 13% of the error). In rev-vdW-DF2, 93 differences between them of over 0.3 eV (5.1 on average) were 15% off, and 95% had the right sign. So rev-vdW-DF2 missed our pass mark (0.5 eV and 15%). For 3 that burn two precursors' ligands, the mean absolute error was 5.53 eV (8.9% of the mean size) in rev-vdW-DF2, 4.46 (7.1%) in r²SCAN+rVV10, 5.67 (9.1%) in optB88-vdW and 4.88 (7.8%) in RPBE. So rev-vdW-DF2 missed our pass mark (the same).", "Against 15 barriers of small molecules on Ru, Rh, Ir and NiAl, derived from measurements (three are those of functionals that match molecular beams, one of them RPBE), the mean absolute error was 0.41 eV (46% of the mean size) in rev-vdW-DF2, 0.50 (55%) in r²SCAN+rVV10, 0.35 (39%) in optB88-vdW and 0.16 (18%) in RPBE. On average rev-vdW-DF2 put the 7 from the gas 0.56 eV (77%) too low, the 5 splittings on the surface 0.29 eV (31%) too low and the 3 recombinations 0.28 eV (22%) too high. In rev-vdW-DF2, 29 differences between them of over 0.2 eV (0.87 on average) were 58% off, and 86% had the right sign. So rev-vdW-DF2 missed our pass mark (0.2 eV and 25%, with differences under 50% off and 85% right in sign). RPBE met it. Trends between faces are barely tested. No measured case had a halogen, a precursor or a large ligand, or was on Mo or a silicide.", "Against 9 binding energies of H, O and small molecules on Ru, Rh and Ir, derived from measurements, the mean absolute error was 0.33 eV (29% of the mean size) in rev-vdW-DF2, 0.49 (43%) in r²SCAN+rVV10, 0.33 (29%) in optB88-vdW and 0.29 (25%) in RPBE. In rev-vdW-DF2, all of them were too strong. RPBE's error is mostly that of NH₃ and two alkanes, which it binds too weakly or not at all. In rev-vdW-DF2, 7 differences between them of over 0.2 eV (0.61 on average) were 25% off, and 100% had the right sign. So rev-vdW-DF2 missed our pass mark (0.2 eV and 25%, with differences under 50% off and 85% right in sign). Trends between faces are barely tested. No measured case had a halogen, a precursor or a large ligand, or was on Mo or a compound."], "this_network": {"fragments": 82, "steps": {"with a saddle": 132, "with no saddle on their lowest proposed path": 4, "with an estimated top": 5, "dropped, since a fragment of theirs falls apart by itself": 1, "left out for want of a value": 1}, "layers": 17, "left_out": ["NH3* + Cl* → NH2* + HCl*"]}, "how_steps_are_given": "Each functional's list is the reaction energy and the barrier (electronic, in eV), and log10 of the rate constant per second at 200, 300 and 400 °C. All are for the bare face, and count from reactants that lie apart, so crowding changes them. A rate is the constant times each reactant's coverage, and a landing's is for one site at its dose's pressure. The bonds and the prefactor are rev-vdW-DF2's, and the prefactor goes with the electronic barrier at 300 °C. The lists of fastest steps rank only scissions, chosen transfers and desorption, and not additions or most other reverse steps, which may be faster.", "cycle": {"simulation": "rev-vdW-DF2's at 275 °C", "outcome": "unlimited growth", "its last cycle's balance for each Ru atom, to two figures, without traces but with side reactions, which an endless supply of gas can make huge": "RuCl2(CO)3(g) → Ru(s) + 0.94 Cl2(g) + 3 CO(g) + 0.12 HCl(g)", "doubt": "For its gases to leave at 275 °C, the model's crowding has to weaken their binding: Cl2's by at least 3.3 eV. On a real face they may stay, or react in another way.", "route": "One closed route along that cycle's net flows, for one unit of Ru. Others run beside it, so its net reaction needn't be the balance. On balance this route takes up no (CH3)2NNH2.", "net": {"reaction": "RuCl2(CO)3(g) → Ru(s) + Cl2(g) + 3 CO(g)", "electronic energy, and free energy at 200, 300 and 400 °C with each gas at 1 bar, in eV": {"rev-vdW-DF2": [3.95, 1.84, 1.44, 1.04], "r²SCAN+rVV10": [4.35, 2.24, 1.84, 1.45], "optB88-vdW": [3.96, 1.85, 1.45, 1.06], "RPBE": [3.87, 1.76, 1.36, 0.97]}, "agreement": "The functionals agree on the sign at 300 °C, where they differ by up to 0.48 eV, or 32% of its mean size.", "by_other_methods": {"about": "Enthalpy at 298 K, partly from measurement. The gases and the solid's free atoms are in each method, in Gaussians, with rev-vdW-DF2's vibrations. The atoms condense by their elements' measured enthalpies of sublimation (CRC Handbook, 2000), and a compound forms from its elements in rev-vdW-DF2. It has no spin–orbit coupling, whose lowering of a heavy atom would put deposition further downhill. No rate or simulation uses it. Against the tabulated enthalpies of 12 reductions of gaseous halides and oxides by H₂, the mean absolute error was 0.46 eV (20% of the mean size) in ωB97M-V, 0.55 (23%) in ωB97M(2) and 0.35 (15%) in CCSD(T). So ωB97M-V missed our pass mark (0.5 eV and 15%). On the 26 reactions by which the slabs' methods were checked, the mean absolute error was 0.72 eV (21% of the mean size) in ωB97M-V, 0.85 (25%) in ωB97M(2) and 0.32 (9.4%) in CCSD(T). On the 3 that burn ligands, the mean absolute error was 1.68 eV (2.7% of the mean size) in ωB97M-V, 1.68 (2.7%) in ωB97M(2) and 0.32 (2.1%) in CCSD(T) (on the 1 that gave a value). No scored case had Rh or Ir.", "enthalpy_at_25_°C_eV": {"CCSD(T)": 2.89, "ωB97M-V": 2.52, "ωB97M(2)": 3.29}}}, "doses": [{"dose": "[RuCl2(CO)3]2", "sum": "RuCl2(CO)3(g) → Ru(s) + Cl2(g) + 3 CO(g)", "steps": [{"step": "RuCl2(CO)3(g) → RuCl2(CO)3*", "rev-vdW-DF2": [-4.84, 0.0, 1.3, 2.9, 3.6], "r²SCAN+rVV10": [-5.38, 0.0, 0.2, 2.0, 3.1], "optB88-vdW": [-4.75, 0.0, 0.9, 2.5, 3.5], "RPBE": [-2.7, 0.0, 3.7, 3.7, 3.6]}, {"step": "RuCl2(CO)3* → RuCl2(CO)2* + CO*", "note": "In DFT further bonds parted beyond its top.", "rev-vdW-DF2": [-0.64, 0.2, 10.5, 10.9, 11.1], "r²SCAN+rVV10": [-0.75, 0.15, 11.0, 11.3, 11.5], "optB88-vdW": [-0.64, 0.2, 10.5, 10.9, 11.1], "RPBE": [-0.65, 0.19, 10.6, 11.0, 11.2], "bonds_at_the_saddle": "Ru–C 3.13 Å", "log10_prefactor": 12.7}, {"step": "RuCl2(CO)2* → RuCl2(CO)* + CO*", "rev-vdW-DF2": [0.32, 0.51, 8.2, 9.2, 9.8], "r²SCAN+rVV10": [0.33, 0.54, 7.9, 8.9, 9.6], "optB88-vdW": [0.36, 0.52, 8.2, 9.1, 9.8], "RPBE": [0.26, 0.52, 8.1, 9.1, 9.7], "bonds_at_the_saddle": "Ru–C 3.18 Å", "log10_prefactor": 13.7}, {"step": "RuCl2(CO)* → RuCl2* + CO*", "rev-vdW-DF2": [-0.4, 0.15, 11.1, 11.4, 11.7], "r²SCAN+rVV10": [-0.45, 0.12, 11.4, 11.7, 11.9], "optB88-vdW": [-0.48, 0.1, 11.7, 11.9, 12.1], "RPBE": [-0.68, 0.0, 12.7, 12.7, 12.8], "bonds_at_the_saddle": "Ru–C 2.41 Å", "log10_prefactor": 12.7}, {"step": "RuCl2* → RuCl* + Cl*", "rev-vdW-DF2": [-0.32, 0.3, 9.5, 10.0, 10.4], "r²SCAN+rVV10": [-0.29, 0.32, 9.3, 9.9, 10.3], "optB88-vdW": [-0.29, 0.33, 9.2, 9.8, 10.2], "RPBE": [-0.48, 0.38, 8.6, 9.3, 9.8], "bonds_at_the_saddle": "Ru–Cl 3.02 Å", "log10_prefactor": 12.7}, {"step": "RuCl* → Ru* + Cl*", "rev-vdW-DF2": [-0.14, 0.43, 7.8, 8.6, 9.1], "r²SCAN+rVV10": [-0.18, 0.39, 8.2, 8.9, 9.4], "optB88-vdW": [-0.07, 0.47, 7.3, 8.2, 8.8], "RPBE": [0.21, 0.77, 4.1, 5.5, 6.5], "bonds_at_the_saddle": "Ru–Cl 2.69 Å", "log10_prefactor": 12.3}, {"step": "CO* → CO(g)", "times": "3", "rev-vdW-DF2": [2.03, 2.03, -5.3, -1.7, 0.8], "r²SCAN+rVV10": [2.22, 2.22, -7.3, -3.4, -0.6], "optB88-vdW": [1.99, 1.99, -4.8, -1.3, 1.1], "RPBE": [1.65, 1.65, -1.2, 1.7, 3.7], "log10_prefactor": 16.2}, {"step": "2 Cl* → Cl2(g)", "note": "No minimum was found for Cl2*, whose pieces stand for it.", "rev-vdW-DF2": [5.22, 5.22, -38.9, -29.4, -22.7], "r²SCAN+rVV10": [5.78, 5.78, -44.9, -34.3, -26.9], "optB88-vdW": [5.14, 5.14, -38.1, -28.7, -22.1], "RPBE": [4.19, 4.19, -28.0, -20.4, -15.0], "log10_prefactor": 16.5}, {"step": "Ru* → Ru(s)", "reaction_energy_eV": {"rev-vdW-DF2": -1.34, "r²SCAN+rVV10": -1.37, "optB88-vdW": -1.26, "RPBE": -1.24}}]}]}, "competing_reactions": {"fastest_steps_of_each_reactant_and_ligand": {"RuCl2(CO)3*": [{"step": "RuCl2(CO)3* → RuCl(CO)3* + Cl*", "note": "In DFT further bonds parted beyond its top.", "rev-vdW-DF2": [-0.9, 0.03, 12.0, 12.1, 12.1], "r²SCAN+rVV10": [-1.03, 0.02, 12.1, 12.1, 12.1], "optB88-vdW": [-0.8, 0.03, 12.0, 12.0, 12.1], "RPBE": [-0.64, 0.01, 12.2, 12.2, 12.2], "bonds_at_the_saddle": "Ru–Cl 3.18 Å", "log10_prefactor": 12.3}, {"step": "RuCl2(CO)3* → RuCl2(CO)2* + CO*", "values": "as above"}, {"step": "RuCl2(CO)3* + H* → RuCl(CO)3* + HCl*", "note": "Its top isn't a converged saddle, but is held where a learned potential's was.", "rev-vdW-DF2": [1.11, -5.7, -2.4, -0.1], "r²SCAN+rVV10": [1.15, 1.88, -7.4, -3.8, -1.3], "optB88-vdW": [1.13, 1.66, -5.0, -1.8, 0.4], "RPBE": [1.14, 1.49, -3.2, -0.3, 1.7], "log10_prefactor": 12.8}, {"step": "RuCl2(CO)3* → RuCl2(CO)3(g)", "rev-vdW-DF2": [4.84, 4.84, -33.4, -24.5, -18.3], "r²SCAN+rVV10": [5.38, 5.38, -39.2, -29.3, -22.4], "optB88-vdW": [4.75, 4.75, -32.5, -23.7, -17.6], "RPBE": [2.7, 2.7, -10.6, -5.7, -2.3], "log10_prefactor": 18.0}], "(CH3)2NNH2*": [{"step": "(CH3)2NNH2* → N(CH3)2* + NH2*", "rev-vdW-DF2": [-1.45, 0.34, 10.3, 10.8, 11.2], "r²SCAN+rVV10": [-1.55, 0.44, 9.3, 10.0, 10.4], "optB88-vdW": [-1.44, 0.3, 10.7, 11.2, 11.5], "RPBE": [-1.33, 0.34, 10.3, 10.8, 11.2], "bonds_at_the_saddle": "N–N 1.93 Å", "log10_prefactor": 13.8}, {"step": "(CH3)2NNH2* → CH3N(CH2)NH2* + H*", "rev-vdW-DF2": [-0.5, 0.55, 8.1, 8.9, 9.5], "r²SCAN+rVV10": [-0.57, 0.54, 8.2, 9.0, 9.5], "optB88-vdW": [-0.39, 0.66, 7.0, 7.9, 8.6], "RPBE": [-0.31, 0.7, 6.5, 7.6, 8.3], "bonds_at_the_saddle": "C–H 1.45 Å", "log10_prefactor": 13.7}, {"step": "(CH3)2NNH2* → (CH3)2NNH2(g)", "rev-vdW-DF2": [1.81, 1.81, -0.5, 2.6, 4.8], "r²SCAN+rVV10": [2.06, 2.06, -3.3, 0.4, 2.9], "optB88-vdW": [1.81, 1.81, -0.5, 2.6, 4.8], "RPBE": [0.49, 0.49, 13.0, 13.1, 13.1], "log10_prefactor": 18.5}], "CO*": [{"step": "CO* → CO(g)", "values": "as above"}, {"step": "CO* → C* + O*", "rev-vdW-DF2": [-0.25, 2.03, -8.7, -5.1, -2.5], "r²SCAN+rVV10": [-0.44, 2.07, -9.1, -5.4, -2.8], "optB88-vdW": [-0.18, 2.13, -9.8, -5.9, -3.2], "RPBE": [0.21, 2.42, -12.9, -8.5, -5.4], "bonds_at_the_saddle": "C–O 1.77 Å", "log10_prefactor": 12.8}]}, "the_precursor_alone": {"about": "One dose and purge of the precursor on the clean face at 400 °C, in rev-vdW-DF2's simulation.", "gases_given_off_less_taken_up_per_nm2": {"CO(g)": 67, "RuCl2(CO)3(g)": -22, "Cl2(g)": 18, "[RuCl2(CO)3]2(g)": -0.29, "RuCl3(g)": 0.028}, "left_on_each_nm2": {"Cl*": 7.8}, "doubt": "For its gases to leave at 400 °C, the model's crowding has to weaken their binding: Cl2's by at least 2.9 eV. On a real face they may stay, or react in another way.", "one_of_its_routes": "RuCl2(CO)3(g) → Ru(s) + Cl2(g) + 3 CO(g)", "steps": [{"step": "RuCl2(CO)3(g) → RuCl2(CO)3*", "values": "as above"}, {"step": "RuCl2(CO)3* → RuCl2(CO)2* + CO*", "values": "as above"}, {"step": "RuCl2(CO)2* → RuCl2(CO)* + CO*", "values": "as above"}, {"step": "RuCl2(CO)* → RuCl2* + CO*", "values": "as above"}, {"step": "RuCl2* → RuCl* + Cl*", "values": "as above"}, {"step": "RuCl* → Ru* + Cl*", "values": "as above"}, {"step": "CO* → CO(g)", "times": "3", "values": "as above"}, {"step": "2 Cl* → Cl2(g)", "values": "as above"}, {"step": "Ru* → Ru(s)", "values": "as above"}]}, "by_thermodynamics": {"about": "Each reactant's most favourable overall reaction by itself or with the film, whatever its rate, among the calculated solids and this network's gases, by rev-vdW-DF2's free energy at 300 °C.", "[RuCl2(CO)3]2": {"reaction": "[RuCl2(CO)3]2(g) → 2 Ru(s) + 3 C(s) + 3 CO2(g) + 2 Cl2(g)", "electronic energy, and free energy at 200, 300 and 400 °C with each gas at 1 bar, in eV": {"rev-vdW-DF2": [2.17, -0.09, -0.54, -0.97], "r²SCAN+rVV10": [2.83, 0.57, 0.13, -0.3], "optB88-vdW": [2.59, 0.33, -0.11, -0.54], "RPBE": [2.49, 0.23, -0.21, -0.65]}, "agreement": "The functionals disagree on the sign at 300 °C, where they differ by up to 0.67 eV, or 271% of its mean size."}, "(CH3)2NNH2": {"reaction": "(CH3)2NNH2(g) → N2(g) + 2 CH4(g)", "electronic energy, and free energy at 200, 300 and 400 °C with each gas at 1 bar, in eV": {"rev-vdW-DF2": [-1.71, -3.26, -3.54, -3.81], "r²SCAN+rVV10": [-1.76, -3.32, -3.59, -3.87], "optB88-vdW": [-1.83, -3.38, -3.66, -3.94], "RPBE": [-2.3, -3.86, -4.13, -4.41]}, "agreement": "The functionals agree on the sign at 300 °C, where they differ by up to 0.59 eV, or 16% of its mean size."}}, "decomposition_in_the_gas": {"method": "Single points in Gaussian bases in our DFT code, on PBE0-D3(BJ) structures, for the single steps that a search with the learned potential OrbMol-v2 found likeliest. Saddles have transition-state theory's rates, and bonds that break without one a ceiling, from rejoining at every collision. The rates are for 10 Pa of the vapour in 100 Pa of N2, and are forward ones alone, so less is lost where the products rejoin. Surfaces, chains and routes of several steps aren't counted, and can be far faster. Against 5 measured rates of silanes' and aluminium alkyls' eliminations at high pressure, the rates were off by a mean factor of 18.1 in ωB97M-V, 19.8 in PBE0-D3(BJ) and 86.0 in r²SCAN-D4. As free-energy barriers, in ωB97M-V, 8 differences between them of over 0.2 eV (0.68 on average) were 29% off, and 100% had the right sign. So ωB97M-V missed our pass mark (tenfold, with differences under 50% off and 85% right in sign). No transition metal's rate was checked, nor the slowing at low pressure. These rates aren't in the simulation.", "[RuCl2(CO)3]2": {"fastest_at_400_°C": "Ru2Cl4(CO)6 → Ru2Cl4(CO)5 + CO", "doubts": ["Some of these results are doubtful; see the notes after them."], "log10 of a ceiling on the calculated channels' forward rate per second at 200, 300 and 400 °C": {"ωB97M-V": [6.9, 6.8, 6.8], "PBE0-D3(BJ)": [6.9, 6.8, 6.4], "r²SCAN-D4": [6.8, 6.8, 6.2], "ωB97M(2)": [6.9, 6.8, 6.8], "CCSD(T)": [6.9, 6.8, 6.8]}, "note": "The rate also counts the bridged molecule's own channels, which fade as it splits, so it can fall with temperature.", "notes_on_the_results": {"doubts": ["The splitting of Ru2Cl4(CO)6 isn't counted as decomposition. In ωB97M-V, under 0.1% of the formula units in 10 Pa are single RuCl2(CO)3 at 100 °C, and 6.03% at 400 °C. The total lacks their reactions with each other, and the oligomers' own channels, but for a neutral ligand's loss."]}}, "(CH3)2NNH2": {"fastest_at_400_°C": "(CH3)2NNH2 → N(CH3)2 + NH2", "log10 of a ceiling on the calculated channels' forward rate per second at 200, 300 and 400 °C": {"ωB97M-V": [-9.6, -4.9, -1.7], "PBE0-D3(BJ)": [-8.5, -4.0, -1.1], "r²SCAN-D4": [-6.3, -2.5, 0.1], "ωB97M(2)": [-10.2, -5.3, -2.0], "CCSD(T)": [-9.4, -4.7, -1.6]}}}}, "simulated_growth": {"about": "Simulated every 25 °C. Growth is the metal's atoms a nm² in the last cycle, and counts from 0.15. It's unlimited, as in chemical vapour deposition, if it's over 30 or if a dose of the precursor by itself still deposits over a quarter as much after 200 to 1,900 s of it, on the shared steps, which lack any traps or routes that this cycle's add. That deposit may then still be changing, by tenfold or more. What one reactant deposits otherwise is named at about that share, and etching is a net loss of the metal. Such rates assume an endless supply of gas. Self-limited growth needn't be saturated, since the cycle may clear the residues that stop a reactant by itself. A window is where growth is self-limited, the metal's share of the deposit is within 9 at.% of the film's, the precursor doesn't go on depositing with its residues, and no foreign solid is named. One is named only if it's favoured at the end of every dose (in unlimited growth, of the precursor's), among the elements and the incomplete set of compounds, nearly all binary, that were calculated. The face also has to hold over one atom a nm² of each of its foreign elements, even if only in whole ligands, so a solid may be favoured within a window too. Of several, the one that gains most for each of its atoms is named, though another may be more stable. All four functionals put every checked deposition from a halide, a carbonyl or RuO4 too far uphill, by about half of its enthalpy's mean size, so a lack of growth, or etching, may be false even where they agree.", "doubt": "The precursor's carbon has no sink in the model's main runs, so any that stays shuts the face, and limits the growth by assumption. A lack of deposition by the precursor alone, or a window's upper end, is therefore no sign that it's stable. In the other limit, if its carbon can also become graphite with no barrier, which may be too easy, the precursor alone first goes on depositing at 300 °C in rev-vdW-DF2. Only bare C atoms and chains become graphite, so any other fragments can jam the face, and delay that by over 100 K. RuCl3 (which is assumed to be as volatile as RuI3) leaves as fast as its vapour pressure in the model allows at 425 to 475 °C in rev-vdW-DF2; 375 to 550 °C in r²SCAN+rVV10; 425 to 525 °C in optB88-vdW. That rate is an upper bound, and the pressure can be several powers of ten off, so any etching, onset or end of growth there is unsure.", "rev-vdW-DF2": {"outcomes": {"50 to 100 °C": "no growth of Ru, with solid C favoured", "125 to 250 °C": "no growth of Ru", "275 to 400 °C": "unlimited growth", "425 to 650 °C": "unlimited growth, with solid C favoured"}, "°C": [100, 150, 200, 250, 300, 350, 400], "Ru in a cycle": [0, 0, 0, 0.045, 0.39, 2.8, 19], "Ru from the precursor alone, with no sink for its carbon": [0, 0, 0, 0.019, 0.3, 2.7, 18], "Ru from the precursor alone, if its residues can form solids, and its carbon graphite, with no barrier": [0, 0, 0, 0.019, 0.3, 2.7, 18], "C left in broken ligands by its first dose": [0, 0, 0, 0, 0, 0, 0], "at_250_°C_where_the_cycles_give_no_growth": {"left_on_each_nm2": {"Cl*": 8.7, "N*": 0.44}, "most_limiting_step": "2 Cl* → Cl2(g), in the dose and purge of (CH3)2NNH2. Its barrier on the bare face is 5.22 eV. Made ten times faster both ways, it raises the growth a few cycles later from 0.045 to 0.14, the most of 13 tried that pile up no residue. Over the last 20 of 200 more cycles the mean growth is 0.14 with that haste, and 0.043 without."}}, "r²SCAN+rVV10": {"outcomes": {"50 to 125 °C": "no growth of Ru, with solid C favoured", "150 to 325 °C": "no growth of Ru", "350 to 450 °C": "unlimited growth", "475 to 650 °C": "unlimited growth, with solid C favoured"}, "°C": [100, 150, 200, 250, 300, 350, 400], "Ru in a cycle": [0, 0, 0, 0, 0.028, 0.24, 1.4], "Ru from the precursor alone, with no sink for its carbon": [0, 0, 0, 0, 0.011, 0.17, 1.4], "Ru from the precursor alone, if its residues can form solids, and its carbon graphite, with no barrier": [0, 0, 0, 0, 0.011, 0.17, 1.4], "C left in broken ligands by its first dose": [0, 0, 0, 0, 0, 0, 0], "at_325_°C_where_the_cycles_give_no_growth": {"left_on_each_nm2": {"Cl*": 8.6, "N*": 0.52}, "most_limiting_step": "2 Cl* → Cl2(g), in the dose and purge of [RuCl2(CO)3]2. Its barrier on the bare face is 5.78 eV. Made ten times faster both ways, it raises the growth a few cycles later from 0.097 to 0.27, the most of 12 tried that pile up no residue. Over the last 20 of 200 more cycles the mean growth is 0.26 with that haste, and 0.094 without."}}, "optB88-vdW": {"outcomes": {"50 to 100 °C": "no growth of Ru, with solid C favoured", "125 to 275 °C": "no growth of Ru", "300 to 375 °C": "unlimited growth", "400 to 650 °C": "unlimited growth, with solid C favoured"}, "°C": [100, 150, 200, 250, 300, 350, 400], "Ru in a cycle": [0, 0, 0, 0.022, 0.19, 1.6, 8.4], "Ru from the precursor alone, with no sink for its carbon": [0, 0, 0, 0.0072, 0.14, 1.5, 12], "Ru from the precursor alone, if its residues can form solids, and its carbon graphite, with no barrier": [0, 0, 0, 0.0072, 0.14, 1.5, 12], "C left in broken ligands by its first dose": [0, 0, 0, 0, 0, 0, 0], "at_275_°C_where_the_cycles_give_no_growth": {"left_on_each_nm2": {"Cl*": 8.7, "N*": 3.1}, "most_limiting_step": "2 Cl* → Cl2(g), in the dose and purge of [RuCl2(CO)3]2. Its barrier on the bare face is 5.14 eV. Made ten times faster both ways, it raises the growth a few cycles later from 0.071 to 0.22, the most of 14 tried that pile up no residue. Over the last 20 of 200 more cycles the mean growth is 0.2 with that haste, and 0.06 without."}}, "RPBE": {"outcomes": {"50 to 325 °C": "no growth of Ru", "350 to 425 °C": "unlimited growth", "450 to 475 °C": "unlimited growth, with solid C favoured", "500 to 650 °C": "unlimited growth"}, "°C": [100, 150, 200, 250, 300, 350, 400], "Ru in a cycle": [0, 0, 0, 0.0058, 0.041, 0.31, 1.8], "Ru from the precursor alone, with no sink for its carbon": [0, 0, 0, 0, 0.038, 0.3, 1.9], "Ru from the precursor alone, if its residues can form solids, and its carbon graphite, with no barrier": [0, 0, 0, 0, 0.038, 0.3, 1.9], "C left in broken ligands by its first dose": [0, 0, 0, 0, 0, 0, 0], "at_325_°C_where_the_cycles_give_no_growth": {"left_on_each_nm2": {"Cl*": 6.9, "N*": 0.18}, "most_limiting_step": "2 Cl* → Cl2(g), in the dose and purge of [RuCl2(CO)3]2. Its barrier on the bare face is 4.19 eV. Made ten times faster both ways, it raises the growth a few cycles later from 0.12 to 0.46, the most of 11 tried that pile up no residue. Over the last 20 of 200 more cycles the mean growth is 0.46 with that haste, and 0.12 without."}}, "rev-vdW-DF2, if every adsorbate crowds every other": {"50 to 275 °C": "no growth of Ru", "300 to 650 °C": "unlimited growth"}, "rev-vdW-DF2, if a metal atom can join or leave the film with one halogen, as at a kink": {"50 to 75 °C": "no growth of Ru, with solid C favoured", "100 to 250 °C": "no growth of Ru", "275 to 400 °C": "unlimited growth", "425 to 650 °C": "unlimited growth, with solid C favoured"}}, "one_simulated_cycle": {"about": "Cycle 100 of rev-vdW-DF2's simulation at 275 °C, on each nm². Only the largest amounts are given.", "doses": [{"dose": "[RuCl2(CO)3]2", "gases_given_off_less_taken_up": {"CO(g)": 0.46, "RuCl2(CO)3(g)": -0.15, "Cl2(g)": 0.09}, "left_after_its_purge": {"Cl*": 8.7, "N*": 1.2}}, {"dose": "(CH3)2NNH2", "gases_given_off_less_taken_up": {"Cl2(g)": 0.054, "HCl(g)": 0.016, "(CH3)2NNH2(g)": -0.0059, "CH3NCH2(g)": 0.0052}, "left_after_its_purge": {"Cl*": 8.5, "N*": 1.2}}], "atoms_still_piling_up_in_each_cycle": {"N": 0.0059}}, "simulated_window_up_to_400_°C": {"rev-vdW-DF2": "none", "r²SCAN+rVV10": "none", "optB88-vdW": "none", "RPBE": "none", "agreement": "No functional has one.", "rev-vdW-DF2, if every adsorbate crowds every other": "none", "rev-vdW-DF2, if the steps whose tops weren't found have no barrier": "none", "rev-vdW-DF2, if a metal atom can join or leave the film with one halogen, as at a kink": "none"}}